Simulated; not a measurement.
{"subject": "Diffusion of one F adatom on Pd(100)", "series": ["Adatoms on Pd(100), in which the adatom changes", "F adatoms on metals' fcc (100) faces, in which the substrate's metal changes"], "substrate": "The cell has Pd₈₀ and one adatom, in 10.96 × 10.96 Å at 90°, and is 23.2 Å high. It was cut from the fcc crystal (a = 3.875 Å in PBEsol), with close-packed rows along x, and its lowest 32 atoms are held. The clean slab was relaxed in each semilocal method, also from one random shake, which found nothing lower by over 0.02 eV. No other reconstruction was tried, whatever the real face does.", "method": {"PBEsol": "Plane-wave PAW in the DFT code, with a cutoff of 510 eV (the middle of a smooth one), 3 × 3 k-points centred on Γ, Gaussian smearing of 0.15 eV extrapolated to zero, and a dipole correction. Sites and saddles were run without spin, unless a test of each found a lower magnetic state. Each site and saddle is converged to 0.03 eV/Å on DFT's own forces, and each saddle's DFT curvature along its path is negative or nearly zero, unless a doubt says otherwise. Forces had an SCF tolerance of 1e-6 eV an atom, which is looser than the default. Each energy had the default, and the program's search for lower electronic states. In a magnetic slab that search keeps the order of the slab's moments.", "r²SCAN+rVV10": "Converged in the same way at its own lattice constant (+0.4%), with a cutoff of 570 eV. Its points began at PBEsol's, and it had no search of its own for other sites or paths.", "RPBE": "Converged in the same way at its own lattice constant (+2.7%), with a cutoff of 510 eV. Its points began at PBEsol's, and it had no search of its own for other sites or paths.", "search": "The learned potential PET-MAD-S v1.6.0 and then PET-OMAD-S v1.0.0, corrected to this case's 10 PBEsol points, proposed the structures. From 5 unlike places it found 1 site and traced 1 path between sites. Exchange with the surface's atoms isn't covered. Every energy here is DFT's, but which sites a saddle joins, and the stability of each point in other directions, rest on that corrected potential.", "left_out": "The energies have no zero-point or thermal part, and no spin–orbit coupling. The cell is neutral, and the surface has no defects but those named."}, "known_errors": ["Against 87 measured barriers on flat faces, mostly of metals, r²SCAN+rVV10's median error is 26% (0.08 eV), more often too high than too low, which misses our mark of 20%. Between cases that share an adatom or a substrate and differ by over 0.1 eV, it has the right order in 169 of 186 pairs, with a mean error of 47% of the mean difference. The measurements have errors too, and those of different laboratories sometimes differ severalfold. On the 67 that all three have, the median errors are 25% in r²SCAN+rVV10, 26% in PBEsol and 19% in RPBE.", "Against 26 measured adsorption energies of metal atoms, nearly all on metals, r²SCAN+rVV10's median error is 26% (0.53 eV; always guessing the measured median gives 15%), and it binds too strongly in 21. That misses our mark of 10%.", "A harder search from other starts, begun on another potential, was made for 24 random cases of this sort. It changed none of 31 barriers by over 0.03 eV, and 2 more had a value in only one of the searches. Rearranged structures are only met by chance, and it met one over 0.1 eV below the usual search's lowest in 1 of those cases. In one its lowest site was 1.6 eV (20%) higher.", "In 15 random cases on flat metals, two more layers with a finer k-mesh and more vacuum changed barriers by a mean of 0.01 eV (2% of their mean size) and at most 0.03 eV, and adsorption energies by a mean of 0.04 eV (1% or less of their mean size) and at most 0.14 eV. In 1 case the larger cell gave no barrier. In one more the two cells' lowest sites were unlike structures, 2.8 eV apart.", "In 11 random cases on flat metals, a wider cell changed barriers by a mean of 0.01 eV (3% of their mean size) and at most 0.07 eV, and adsorption energies by a mean of 0.04 eV (1% of their mean size) and at most 0.11 eV. In one more the two cells' lowest sites were unlike structures, 1.1 eV apart."], "meanings": "An adsorption energy is from the clean slab and the free atom, and is negative where the atom binds. A barrier for hopping is the highest saddle on the lowest route that was found from the adatom's lowest site to a copy of it, less that site's energy. A structure counts as rearranged, and not as a site, if an atom of the slab has left its place, or if the adatom lies over 2 Å below where it would touch the slab from above (by covalent radii).", "doubts": ["Some of these results are doubtful; see the notes after them."], "energies_eV": {"barrier for hopping, in the easiest direction": {"PBEsol": 0.124, "r²SCAN+rVV10": 0.036, "RPBE": 0.109}, "adsorption energy": {"PBEsol": -3.746, "r²SCAN+rVV10": -3.56, "RPBE": -3.151}}, "agreement_between_methods": ["The barrier for hopping spans 0.088 eV among these 3 methods, or 98% of their mean size.", "The adsorption energy spans 0.595 eV among these 3 methods, or 17% of their mean size.", "They agree on the sign of each energy that more than one of them gives."], "rates_per_second": {"about": "At 25, 100, 250 and 400 °C, for crossing one copy of that saddle from the site that its barrier counts from, by transition-state theory with no tunnelling or recrossing. Every method takes PBEsol's prefactors, which treat the adatom alone, on a held slab, as a quantum harmonic oscillator. The prefactors haven't been checked against measurements, and an error of 0.1 eV in a barrier changes a rate 49-fold at 25 °C and 5.6-fold at 400 °C.", "hopping, in the easiest direction": {"prefactor": "6.0e12, 5.9e12, 5.7e12, 5.7e12 (from vibrations of 2.2, 6.7 and 10.4 THz at the site, and 3.0 and 9.1 THz across the saddle)", "note": "The barrier is under 3 kT from 25 °C in r²SCAN+rVV10, and from 250 °C in PBEsol and RPBE. The motion is then no longer by separate hops, and the rate is only a scale.", "PBEsol": "4.8e10, 1.2e11, 3.7e11, 6.7e11", "r²SCAN+rVV10": "1.5e12, 1.9e12, 2.6e12, 3.1e12", "RPBE": "8.6e10, 2.0e11, 5.1e11, 8.7e11", "fastest_over_slowest": "31, 15, 7, 4.6"}}, "routes_in_PBEsol": {"barrier for hopping, in the easiest direction": "Routes of this height span the whole plane. On the corrected potential one of them has 2 moves, of 1.9 and 1.9 Å, and advances by (0.0, -2.7) Å."}, "sites_and_saddles_in_PBEsol": {"lowest site": {"place": "a bridge", "nearest_neighbours_A": "1 Pd at 2.09, 1 Pd at 2.10", "height_over_the_clean_slab's_outermost_atom_A": 1.58, "most_displaced_atom_of_the_slab": "Pd, by 0.10 Å", "adatom's_Bader_charge_e": -0.59, "adatom's_Hirshfeld_moment_muB": 0.0, "change_in_the_work_function_eV": 0.23, "atoms_around_the_adatom_A": "F 0.00 0.00 0.00; Pd 1.44 -0.01 -1.52; Pd -1.45 -0.01 -1.52; Pd 1.38 2.76 -1.59; Pd -1.38 2.76 -1.59; Pd 1.38 -2.77 -1.59; Pd -1.38 -2.77 -1.59; Pd 0.00 1.36 -3.46; Pd 0.00 -1.37 -3.46"}, "saddle of the hop": {"energy_over_the_lowest_site_eV": 0.124, "place": "0.4 Å from a fourfold hollow", "nearest_neighbours_A": "1 Pd at 2.13, 1 Pd at 2.41, 1 Pd at 2.42", "height_over_the_clean_slab's_outermost_atom_A": 1.37, "most_displaced_atom_of_the_slab": "Pd, by 0.10 Å", "adatom's_Bader_charge_e": -0.62, "adatom's_Hirshfeld_moment_muB": 0.0, "change_in_the_work_function_eV": 0.18, "adatom's_rough_share_of_the_motion_along_the_path": 0.98, "atoms_around_the_adatom_A": "F 0.00 0.00 0.00; Pd -1.15 -1.16 -1.37; Pd -1.09 1.68 -1.35; Pd 1.68 -1.09 -1.35; Pd 1.70 1.69 -1.39; Pd 0.29 0.28 -3.27; Pd -2.46 0.29 -3.27; Pd 0.29 -2.47 -3.27"}}, "clean_surface": {"work_function_eV": {"PBEsol": 5.24, "r²SCAN+rVV10": 5.14, "RPBE": 4.89}, "top_layer's_d_band_centre_from_the_Fermi_level_eV": {"PBEsol": {"Pd": -1.73}}, "largest_Hirshfeld_moment_of_an_atom_muB": {"PBEsol": 0.0, "r²SCAN+rVV10": 0.47, "RPBE": 0.32}}, "free_atom": {"moment_muB": {"PBEsol": 1.0, "r²SCAN+rVV10": 1.0, "RPBE": 1.0}}, "notes_on_the_results": {"doubts": ["The clean slab is magnetic in r²SCAN+rVV10 (up to 0.47 μB on an atom) and RPBE (up to 0.32 μB on an atom), but not in PBEsol. That magnetism may be an error of the functional, which its values then carry."]}, "run_times": ["r²SCAN+rVV10 relaxation of a bulk metal in the DFT code (1 atoms): 9 s on 8 vCPUs (AMD EPYC).", "r²SCAN+rVV10 relaxation of a clean slab (80 atoms): 1,175 s on 16 vCPUs (AMD EPYC).", "PBEsol relaxation of a bulk metal in the DFT code (1 atoms): 7 s on 8 vCPUs (AMD EPYC).", "PBEsol relaxation of a clean slab, 2 runs (80 atoms): 53 to 284 s each on 16 vCPUs (AMD EPYC).", "search for sites and paths on the learned potential PET-MAD-S v1.6.0 (81 atoms): 95 s on 8 vCPUs (Intel Xeon).", "PBEsol single points that steer the search in the DFT code, 2 runs (81 atoms): 15 to 20 s each on one H100.", "search for sites and paths on the learned potential PET-OMAD-S v1.0.0, corrected to the DFT points so far, 3 runs (81 atoms): 56 to 79 s each on 8 vCPUs (Intel Xeon).", "PBEsol points that settle a minimum, and its search for lower states, in the DFT code (81 atoms): 36 s on one H100.", "PBEsol points that settle a saddle, and its search for lower states, in the DFT code (81 atoms): 37 s on one H100.", "PBEsol single point of a clean slab, with the search for lower states, in the DFT code (80 atoms): 26 s on one H100.", "PBEsol states of a free atom in the DFT code (1 atoms): 11 s on 8 vCPUs (AMD EPYC).", "PBEsol single points for the adatom's vibrations in the DFT code, 2 runs (81 atoms): 22 s each on one H100.", "r²SCAN+rVV10 single point of a clean slab, with the search for lower states, in the DFT code (80 atoms): 31 s on one H100.", "r²SCAN+rVV10 states of a free atom in the DFT code (1 atoms): 36 s on 8 vCPUs (AMD EPYC).", "r²SCAN+rVV10 points that settle a minimum, and its search for lower states, in the DFT code (81 atoms): 71 s on one H100.", "r²SCAN+rVV10 points that settle a saddle, and its search for lower states, in the DFT code (81 atoms): 71 s on one H100.", "RPBE relaxation of a bulk metal in the DFT code (1 atoms): 12 s on 8 vCPUs (AMD EPYC).", "RPBE relaxation of a clean slab, 2 runs (80 atoms): 61 to 484 s each on 16 vCPUs (AMD EPYC).", "RPBE single point of a clean slab, with the search for lower states, in the DFT code (80 atoms): 33 s on one H100.", "RPBE states of a free atom in the DFT code (1 atoms): 22 s on 8 vCPUs (AMD EPYC 9755).", "RPBE points that settle a minimum, and its search for lower states, in the DFT code (81 atoms): 39 s on one H100.", "RPBE points that settle a saddle, and its search for lower states, in the DFT code (81 atoms): 48 s on one H100."]}